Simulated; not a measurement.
{"formula": "La2TiCo16", "space_group": "R3m", "property": "Bader charges", "method": {"name": "r²SCAN, with Bader's analysis of the density", "program": "our DFT code", "known_error": "In our tests on over 100 crystals, our DFT code's and VASP's mean charges of an element differed by 0.01 e in the median, and by about 0.3 e at most, in perchlorates, where our DFT code's match a calculation with all the electrons."}, "notes": ["Sites are numbered by element in the order of the structure's list, and are given only where an element's atoms differ by 0.05 e or more.", "A Bader charge is not an oxidation state: in a salt it's usually smaller, and in an alloy it also counts how the atoms share the space.", "Our own script averages the atoms' charges, and gives any maximum of the density on a bond between two like atoms of a non-metal or metalloid to those atoms.", "Electrons between the atoms, as in an electride, count as an atom's unless the density has a maximum there.", "The remaining notes are on the crystal's structure and ground state.", "r²SCAN puts the magnetic metals Cr, Fe and Co too low in energy beside many of their compounds, so one that has been made can seem unstable, most of all where that element is among its competing phases.", "r²SCAN can give a metal moments that are too large, or that the real one lacks, and can choose the wrong order."], "values": {"mean_charges_e": {"La": 1.39, "Ti": 1.37, "Co": -0.26}, "charges_of_unlike_sites_e": {"Co1": -0.17, "Co2": -0.25, "Co3": -0.32, "Co4": -0.33, "Co5": -0.21}, "mean_basin_volumes_Å3": {"La": 19.4, "Ti": 9.5, "Co": 12.9}}, "structure": {"cell": {"a": 8.454, "c": 12.324}, "sites": [["La", "3a", 0, 0, 0], ["La", "3a", 0, 0, 0.3001], ["Ti", "3a", 0, 0, 0.5598], ["Co", "3a", 0, 0, 0.7544], ["Co", "9b", 0.1613, 0.8387, 0.8261], ["Co", "9b", 0.1692, 0.8308, 0.4873], ["Co", "9b", 0.1695, 0.8305, 0.1414], ["Co", "18c", 0.0005, 0.2858, 0.6547]], "relaxed_in": "r²SCAN", "starting_structure": "a calculated one from the Materials Project"}, "ground_state": {"method": "r²SCAN", "program": "our DFT code", "energy_above_hull_meV_per_atom": 29, "magnetic_order": "ferrimagnetic"}, "run_times": {"this_property": ["Our DFT code, r²SCAN single point with Bader charges (19 atoms, 400 k-points, spin-polarised): 2.0 min on 16 vCPUs (AMD EPYC)."]}}